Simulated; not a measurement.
{"formula": "EuMg2Sb2", "space_group": "P-3m1", "property": "relaxed structure and ground state", "method": {"name": "BLYP", "program": "dft", "in_general": "The crystal is relaxed with density functional theory in a plane-wave PAW code, using BLYP, a GGA functional, with spin. DFT starts from a learned potential's guess (PET-MAD or PET-OMat) where that lies near the starting structure, and from the starting structure too where the guess goes far. A few collinear magnetic orders are tried wherever a moment survives, and the relaxation keeps the starting symmetry unless such an order lowers it. All this is at 0 K, for perfectly ordered crystals, without zero-point energy, spin–orbit coupling, a Hubbard U or long-range dispersion forces."}, "notes": ["Eu's 4f electrons are in the valence. Functionals often place such levels poorly, and we haven't tested BLYP on them."], "caution": "Some of these results are doubtful; see the notes after them.", "values": {"volume_Å3_per_atom": 31.21, "density_g_per_cm3": 4.73, "formation_energy_eV_per_atom": -0.835, "band_gap_eV": 0.0, "magnetic_order": "ferromagnetic", "net_spin_moment_μB_per_formula_unit": 7.0, "largest_atomic_spin_moment_μB": 6.91}, "structure": {"cell": {"a": 4.782, "c": 7.88}, "sites": [["Eu", "1a", 0, 0, 0], ["Mg", "2d", "1/3", "2/3", 0.37], ["Sb", "2d", "1/3", "2/3", 0.7449]], "relaxed_in": "BLYP", "starting_structure": "a measured one from the Crystallography Open Database", "before_relaxation": {"space_group": "P-3m1", "cell": {"a": 4.695, "c": 7.724}, "sites": [["Eu", "1a", 0, 0, 0], ["Mg", "2d", "1/3", "2/3", 0.3692], ["Sb", "2d", "1/3", "2/3", 0.7471]]}}, "measured": ["Measured at an unlisted temperature: a = 4.695 Å and c = 7.724 Å (Zeitschrift für Naturforschung B 57, 1270, 2002; COD 7222675). The relaxed volume is 5.8% larger. In the measured cell, the relaxed fractional coordinates put every atom within 0.02 Å of its measured place."], "notes_on_the_results": {"notes": ["Relaxed EuMg₂Sb₂: space group P-3m1, 5 atoms in the primitive cell, 31.21 Å³ per atom, 4.73 g/cm³", "Neighbours: Eu has 6 Sb at 3.42 Å and 6 Mg at 4.02 Å. Mg has 4 Sb (3 at 2.91 and 1 at 2.95 Å), 3 Mg at 3.44 Å and 3 Eu at 4.02 Å. Sb has 4 Mg (3 at 2.91 and 1 at 2.95 Å) and 3 Eu at 3.42 Å.", "Formation energy: −0.835 eV per atom, from bcc Eu (space group Im-3m, antiferromagnetic in BLYP), hcp Mg (space group P6_3/mmc) and rhombohedral Sb (space group R-3m).", "Magnetism: undecided, since the lowest states are too close to rank with confidence. One has opposed spins and no net moment, and the results here are for another, which is ferromagnetic, with a net moment of 7.00 μB per formula unit (μ₀M = 0.523 T). The moments within atomic spheres, whose radii are about 0.4 of each atom's shortest bond and so grow with it, are Eu 6.91 μB.", "This is the lowest state found from four collinear starts. On the structure relaxed from parallel spins, rougher runs with fewer k-points give the states these energies in meV per Eu, by the share of Eu–Eu pairs that are opposed: parallel, 0; none at 4.78 Å and all at 7.88 Å, +0.2; 2/3 at 4.78 Å and none at 7.88 Å, +4.4; 2/3 at 4.78 Å and all at 7.88 Å, +4.6. With the full k-points, and relaxed only where that promised a gain, the best other state lies 0.1 meV per Eu higher.", "Band gap (BLYP): none, or under 0.05 eV, as the valence and conduction bands touch or nearly do. The density of states at the Fermi level, averaged over about 0.1 eV, is 0.04 per eV per atom. Its spin polarisation is 100%, in favour of the majority spin. It is a half-metal: the minority spin has a gap of 1.12 eV, with the Fermi level 0.91 eV above the gap's lower edge."]}, "run_times": {"this_calculation": ["BLYP single point, 8 runs (spin-polarised): from 3 s (5 atoms, 75 k-points) to 13 s (10 atoms, 144 k-points, light settings) on 4 vCPUs (AMD EPYC), summing to 70 s.", "BLYP single point (10 atoms, 432 k-points, spin-polarised): 10 s on 16 vCPUs (AMD EPYC).", "BLYP relaxation (5 atoms, 288 k-points, spin-polarised, 6 steps): 11 s on 4 vCPUs (AMD EPYC).", "BLYP single point with band energies, 2 runs (5 atoms, 864 k-points, spin-polarised): 9 s (bands at 190 k-points) and 62 s (bands at 584 k-points) on 16 vCPUs.", "BLYP single point with band energies, 4 runs (5 atoms, 864 k-points, spin-polarised): from 10 s (bands at 26 k-points) to 10 s (bands at 15 k-points) on 4 vCPUs (AMD EPYC), summing to 40 s.", "Together these used 30 vCPU-minutes."]}}